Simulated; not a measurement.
{"formula": "Ag2TeO3", "space_group": "C2/m", "property": "refractive index and optical absorption", "method": {"name": "r²SCAN+rVV10 by independent particles, moved to HSE06's gap, without excitons, local fields, phonons or spin–orbit coupling", "program": "dft", "known_error": "In our tests on 54 crystals with direct gaps over 1.2 eV, it missed the refractive index measured below the gap by 3% on average, while Abbe numbers were about a quarter too high, and absorption near the edge was often only half the measured."}, "notes": ["Local fields would lower the index and the absorption most for light polarised perpendicular to its layers. In our tests on four layered semiconductors, that index less the one within the layers was 0.2 to 0.6 too high, so a large birefringence may be half the real one, and a small one many times too small or of the wrong sign. If p, d or f levels of Te form a band edge, spin–orbit coupling mixes them, which can brighten a weak or forbidden transition, though not one that parity forbids, and can shrink the spread between polarisations.", "The onsets share the error of HSE06's gap. In our tests on 80 compounds of Cu or Ag, HSE06 missed the measured gap by 0.35 eV on average, and was usually too narrow.", "Coordinates of k are in the reciprocal axes of the conventional cell.", "The remaining notes are on the crystal's structure and ground state.", "r²SCAN+rVV10 puts Cu's and Ag's filled d levels too high, so such a compound's gap is typically 0.8 to 1.5 eV too narrow, and can close."], "caution": "Some of these results are doubtful; see the notes after them.", "structure": {"cell": {"a": 5.361, "b": 10.263, "c": 8.049, "beta": 92.75}, "sites": [["Ag", "8j", 0.2204, 0.1352, 0.1027], ["Te", "4i", 0.2634, 0, 0.6803], ["O", "4i", 0.0842, 0, 0.312], ["O", "8j", 0.1666, 0.3613, 0.1726]], "relaxed_in": "r²SCAN+rVV10", "starting_structure": "a calculated one from the Open Quantum Materials Database"}, "values": {"refractive_index_at_long_wavelengths": 2.06, "electronic_permittivity": 4.24, "refractive_index_at_589_nm": 2.15, "refractive_index_at_589_nm_by_polarisation": {"along b": 2.13, "at 14° from c": 2.14, "at 17° from a": 2.17}, "birefringence_at_long_wavelengths": 0.045, "birefringence_at_589_nm": 0.042, "abbe_number": 15, "onset_of_direct_absorption_at_1_per_μm_eV": 3.32, "onset_above_band_gap_eV": 0.2, "onset_of_direct_absorption_at_10_per_μm_eV": 3.74, "direct_absorption_at_589_nm_per_μm": 0, "efficiency_of_an_ideal_solar_cell_0.5_μm_thick_by_direct_absorption_percent": 2.0}, "ground_state": {"method": "r²SCAN+rVV10", "program": "dft", "energy_above_hull_meV_per_atom": 99, "magnetic_order": "none"}, "notes_on_the_results": {"notes": ["Every transition is moved up by 1.07 eV, which makes the least direct gap 3.28 eV, as in HSE06. The band gap in HSE06 is 3.12 eV, and without phonons nothing is absorbed between the two.", "The transition across r²SCAN+rVV10's least direct gap, at a point near k = (0.15, 0, 0.36), is weak: its Kane energy 2|p|²/m is 0.07 eV, as a mean over polarisations. The first transition at that point whose mean Kane energy is 1 eV or more lies 2.65 eV higher.", "Some polarisation reaches 1 per μm at 3.30 eV, and at 3.42 eV all of them do, a spread of 0.11 eV. The first polarisation lies at 17° from c and the last at 15° from a, 86° apart.", "Up to 10 eV, the mean ε₂, smoothed by 0.1 eV, has a peak of 4.6 at 5.5 eV.", "Sunlight (AM1.5G) offers 1.3 mA/cm² above the band gap of 3.12 eV, of which a film 500 nm thick on a mirror, with no reflection at its front, absorbs 0.8 by direct transitions. With only the radiative loss of a perfect absorber with that gap, a film's efficiency would be 2.0%.", "Spin–orbit coupling, which is left out, narrows the least direct gap by 0.09 eV, and may move the onsets by as much.", "The remaining notes are on the crystal's structure and ground state.", "Another structure of this formula, a measured one (COD 1509697) in space group P2_1/c, lies 57 meV per atom below the crystal."]}, "run_times": {"this_property": ["HSE06 single point with band energies (12 atoms, 45 k-points, bands at 8 k-points): 25 s on 16 vCPUs (Intel Xeon).", "r²SCAN+rVV10 single point with independent-particle optics (12 atoms, 81 k-points, 116 bands, k·p interpolation between the k-points): 53 s on 4 vCPUs (AMD EPYC).", "r²SCAN+rVV10 single point with independent-particle optics (12 atoms, 81 k-points, 1 k-point for the optics, 20 empty bands): 24 s on 4 vCPUs (AMD EPYC).", "Together these used 12 vCPU-minutes."]}}